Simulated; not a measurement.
{"formula": "MgTiRh2", "space_group": "Fm-3m", "property": "plasma frequency and Fermi velocity", "method": {"name": "r²SCAN", "program": "The DFT code and BoltzTraP2 26.3.1", "known_error": "In our tests on 28 metals, its plasma frequencies missed the measured ones by 13% in the median and were mostly too high, most of all in the magnets Fe and FeSn, at 1.7 and 2.6 times the measured."}, "notes": ["BoltzTraP2 interpolated the bands from 120 irreducible k-points. The sums over the Fermi surface are at 300 K, without spin–orbit coupling. The plasma frequency is Drude's, unscreened. All electrons are taken to have one mean free path λ, which isn't calculated. Correlations that make electrons heavier are left out."], "values": {"plasma_frequency_eV": 2.3, "rms_fermi_velocity_1e5_m_per_s": 4.8, "resistivity_times_mean_free_path_1e-16_ohm_m2": 47.0}, "structure": {"cell": {"a": 6.142}, "sites": [["Mg", "4a", 0, 0, 0], ["Ti", "4b", 0.5, 0.5, 0.5], ["Rh", "8c", 0.25, 0.25, 0.25]], "relaxed_in": "r²SCAN", "starting_structure": "a calculated one from the Open Quantum Materials Database"}, "ground_state": {"method": "r²SCAN", "program": "dft", "energy_above_hull_meV_per_atom": 10, "magnetic_order": "none"}, "notes_on_the_results": {"notes": ["On their own k-mesh, these sums have 0.13 states per eV and atom at the Fermi level.", "The remaining notes are on the crystal's structure and ground state.", "The crystal lies 10 meV per atom above another structure of this formula, one from OQMD in space group P4/mmm."]}, "run_times": {"this_property": ["r²SCAN single point with band energies, 3 runs (4 atoms, 9×9×9 k-mesh): from 6 s (bands at 120 k-points) to 9 s (bands at 320 k-points) on 4 vCPUs (AMD EPYC), summing to 22 s.", "BoltzTraP2, band interpolation and Boltzmann transport, 2 runs (4 atoms, 5 bands): 6 s (56 irreducible k-points) and 7 s (120 irreducible k-points) on 4 vCPUs (AMD EPYC).", "Together these used 2.3 vCPU-minutes."]}}